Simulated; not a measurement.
{"formula": "Li4MnSc3S8", "space_group": "R-3m", "property": "band gap", "method": {"name": "HSE06, without phonons or spin–orbit coupling", "program": "dft", "known_error": "In our tests HSE06 and r²SCAN disagreed on which magnets are half-metals, as on Co₂MnSi and Co₂FeSi, and we have no test of one spin's gap against measurement."}, "notes": ["HSE06 exaggerates a metal's splitting of the spins, and can make a half-metal of one that really has no such gap, or no moments.", "The calculation keeps the crystal's symmetry, so it could miss a gap that needs orbitals or charges to order, or atoms to pair.", "The remaining notes are on the crystal's structure and ground state.", "Without a U, r²SCAN can turn an insulating sulfide or selenide with moments into a metal, as r²SCAN did GaV₄S₈ in our tests, though most such metals had no gap in HSE06 either.", "r²SCAN can give a metal moments that are too large, or that the real one lacks, and can choose the wrong order."], "caution": "The crystal's structure or ground state is in some doubt; see the notes after the results.", "values": {"band_gap_eV": 0.0, "gap_of_one_spin_eV": 2.57}, "structure": {"cell": {"a": 7.304, "c": 18.192}, "sites": [["Li", "3a", 0, 0, 0], ["Li", "9e", 0.5, 0, 0], ["Mn", "3b", 0, 0, 0.5], ["Sc", "9d", 0.5, 0, 0.5], ["S", "6c", 0, 0, 0.247], ["S", "18h", 0.1625, 0.8375, 0.579]], "relaxed_in": "r²SCAN", "starting_structure": "a calculated one from the Alexandria database"}, "ground_state": {"method": "r²SCAN", "program": "dft", "energy_above_hull_meV_per_atom": 20, "band_gap_eV": 0.0, "magnetic_order": "ferromagnetic"}, "notes_on_the_results": {"notes": ["It is a half-metal in HSE06: the minority spin has a gap of 2.57 eV, with the Fermi level about 0.7 eV above the gap's lower edge.", "In r²SCAN it is a half-metal too.", "The remaining notes are on the crystal's structure and ground state.", "The Mn ions lie on a symmetry axis and, by a rough count from the net moment, may have their d level partly filled. Uniform strains that split it led to no clearly lower state, but no run started from a Jahn–Teller distortion that alternates from ion to ion. So r²SCAN could have missed a gap that needs such a distortion, or an order of the orbitals or charges.", "The ground state's Fermi level lies about 0.5 eV below a gap of about 0.7 eV, with 1 hole between them for every 16 atoms."]}, "run_times": {"this_property": ["HSE06 single point with band energies (16 atoms, 4×4×4 k-mesh, bands at 4 k-points, spin-polarised): 84 s on 16 vCPUs (Intel Xeon).", "HSE06 single point with band energies (16 atoms, 4×4×4 k-mesh, bands at 4 k-points, spin-polarised): 39 s on 32 vCPUs (Intel Xeon).", "PBEsol+U single point, 2 runs (16 atoms, 2×2×2 k-mesh, spin-polarised): 3 to 8 s each on 4 vCPUs.", "PBEsol+U search for the lowest filling of the orbitals (16 atoms, 2×2×2 k-mesh, spin-polarised, light settings): 2 s on 4 vCPUs (AMD EPYC).", "Together these used 44 vCPU-minutes."]}}